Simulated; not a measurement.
{"formula": "Ir2MoSi", "space_group": "P4/mmm", "property": "plasma frequency and Fermi velocity", "method": {"name": "r²SCAN", "program": "The DFT code and BoltzTraP2 26.3.1", "known_error": "In our tests on 28 metals, its plasma frequencies missed the measured ones by 13% in the median and were mostly too high, most of all in the magnets Fe and FeSn, at 1.7 and 2.6 times the measured."}, "notes": ["BoltzTraP2 interpolated the bands from 440 irreducible k-points. The sums over the Fermi surface are at 300 K, without spin–orbit coupling. The plasma frequency is Drude's, unscreened. All electrons are taken to have one mean free path λ, which isn't calculated. Correlations that make electrons heavier are left out.", "These are the figures of the magnetic order that is given, and can change much with that order."], "caution": "The crystal's structure or ground state is in some doubt; see the notes after the results.", "values": {"plasma_frequency_eV": 3.65, "rms_fermi_velocity_1e5_m_per_s": 5.43, "resistivity_times_mean_free_path_1e-16_ohm_m2": 22.9, "lowest_plasma_frequency_eV": 3.46, "highest_plasma_frequency_eV": 4.01, "resistivity_times_mean_free_path_along_best_axis_1e-16_ohm_m2": 22.9, "resistivity_times_mean_free_path_along_worst_axis_1e-16_ohm_m2": 23.0}, "structure": {"cell": {"a": 2.811, "c": 7.011}, "sites": [["Ir", "2g", 0, 0, 0.2894], ["Mo", "1c", 0.5, 0.5, 0], ["Si", "1d", 0.5, 0.5, 0.5]], "relaxed_in": "r²SCAN", "starting_structure": "a calculated one from the Alexandria database"}, "ground_state": {"method": "r²SCAN", "program": "dft", "energy_above_hull_meV_per_atom": 75, "magnetic_order": "antiferromagnetic"}, "notes_on_the_results": {"notes": ["The plasma frequency is 3.46 eV in the ab plane and 4.01 along c, with a root mean square of 3.65. On their own k-mesh, these sums have 0.24 states per eV and atom at the Fermi level.", "The resistivity times λ is 22.9 × 10⁻¹⁶ Ω m² in the ab plane and 23.0 along c, with a harmonic mean of 22.9.", "The remaining notes are on the crystal's structure and ground state.", "Only some starts reach its moments, and DFT often gives such a metal moments that the real one lacks, so this one's may not be real."]}, "run_times": {"this_property": ["r²SCAN single point with band energies, 5 runs (8 atoms, 810 k-points, spin-polarised): from 14 s (bands at 75 k-points) to 27 s (bands at 320 k-points) on 16 vCPUs (Intel Xeon), summing to 1.7 min.", "BoltzTraP2, band interpolation and Boltzmann transport, 3 runs (8 atoms): from 12 s (14 bands, 75 irreducible k-points) to 22 s (16 bands, 440 irreducible k-points) on 4 vCPUs (AMD EPYC), summing to 50 s.", "Together these used 30 vCPU-minutes."]}}